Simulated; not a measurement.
{"formula": "Ba2FeSbO6", "space_group": "Fm-3m", "property": "magnetic ordering temperature, exchange couplings and magnons", "method": {"name": "r²SCAN linear response, with a classical Monte Carlo", "program": "The DFT code and UppASD 6.0.2", "known_error": "On insulators it came within a fifth of the measured ordering temperature for 10 of 16 in our first test, but within a quarter for only 3 of 11 in a second, where it gave 0.5 to 5 times the measured one."}, "notes": ["The spins are turned slightly, with all the electrons free to relax, and the energy is mapped on E = −Σ J e·e over pairs of unit vectors, so a positive J favours parallel spins.", "The magnons are from linear spin-wave theory without anisotropy.", "The response is on a k-mesh of 64 points, with 212 empty bands and a smearing of 0.05 eV.", "The response leaves out the U with which the crystal was relaxed.", "The Curie–Weiss temperature is much rougher than an ordering temperature, and can have the wrong sign where couplings compete.", "A coupling's neighbours are the number of such pairs that an atom of its first site has, on average.", "With the same couplings, quantum spins S would have mean-field and Curie–Weiss temperatures (S + 1)/S times as large as these classical ones.", "For Cr, Mn, Fe and Ni, r²SCAN's couplings are about 1.1 to 1.7 times too strong (judging by Alaei et al., arXiv:2504.15764). Classical spins order too low, which partly hides that in the temperature.", "The values leave out spin–orbit coupling.", "The remaining notes are on the crystal's structure and ground state.", "In our tests on oxides, the gap in r²SCAN with a U missed measured ones by 0.5 eV on average, and was about as often too wide as too narrow.", "r²SCAN+U can choose the wrong magnetic order, or give one to a crystal that really has none."], "caution": "Some of these results are doubtful; see the notes after them.", "structure": {"cell": {"a": 8.111}, "sites": [["Ba", "8c", 0.25, 0.25, 0.25], ["Fe", "4a", 0, 0, 0], ["Sb", "4b", 0.5, 0.5, 0.5], ["O", "24e", 0.253, 0, 0]], "relaxed_in": "r²SCAN+U (U = 2.5 eV on Fe)", "starting_structure": "a calculated one from the Alexandria database"}, "values": {"neel_temperature_K": 55, "mean_field_temperature_K": 127, "curie_weiss_temperature_K": -316, "model_keeps_the_order": true, "magnon_bandwidth_meV": 25, "fastest_magnon_speed_km_per_s": 15, "slowest_magnon_speed_km_per_s": 4.3, "mean_spins_with_what_they_induce_μB": {"Fe": 4.91}, "chief_couplings": [{"pair": "Fe–Fe", "distance_Å": 5.74, "neighbours": 12, "spins": "67% opposed", "J_meV": -7.21}, {"pair": "Fe–Fe", "distance_Å": 8.11, "neighbours": 2, "spins": "parallel", "J_meV": 0.92}, {"pair": "Fe–Fe", "distance_Å": 8.11, "neighbours": 4, "spins": "parallel", "J_meV": 0.66}, {"pair": "Fe–Fe", "distance_Å": 9.93, "neighbours": 16, "spins": "opposed", "J_meV": 0.05}, {"pair": "Fe–Fe", "distance_Å": 9.93, "neighbours": 8, "spins": "parallel", "J_meV": 0.01}]}, "measured": ["Measured on Ba2FeSbO6 (hexagonal perovskite): Néel temperature 12 K."], "ground_state": {"method": "r²SCAN+U", "program": "dft", "energy_above_hull_meV_per_atom": 0, "magnetic_order": "antiferromagnetic"}, "notes_on_the_results": {"notes": ["In this calculation it is an insulator.", "All of one atom's couplings add up to: Fe +31.0 meV. In such a sum each counts as positive where it favours this order. The model fades them out between 7 and 14 Å, and each sum is of the faded ones, though the chief couplings are given whole. Pairs that the crystal's symmetry relates have different couplings in this order, which no Heisenberg model on a rigid lattice would give. The couplings are therefore averaged, and then add up to: Fe +33.0 meV. In the model, parallel spins lie 57 meV per spin above this order, with the structure held.", "In the model this order is stable against every small turn, so no spiral, canting or other order lies lower. That is for the averaged couplings. With those that were calculated, a small turn lowers this order's energy.", "Couplings that oppose this order cancel 47% of those that favour it. The Monte Carlo's figure is sensitive to errors in that share.", "In our tests this response put near neighbours' couplings up to about 4 meV too far in favour of the order that it started from. With couplings as weak as these, that can decide whether the order is stable, and raise its temperature and its magnons' energies and speeds."]}, "run_times": {"this_property": ["r²SCAN single point (20 atoms, 64 k-points, spin-polarised, light settings): 21 s on 4 vCPUs (AMD EPYC).", "r²SCAN single point with exchange couplings (20 atoms, 64 k-points, spin-polarised): 90 s on 16 vCPUs (AMD EPYC).", "UppASD, classical Heisenberg Monte Carlo temperature scan with the model's ground state and spin waves (2 spins and 78 couplings per cell, supercells of some thousands of spins): 22 s on 16 vCPUs (AMD EPYC).", "Together these used 31 vCPU-minutes."]}}